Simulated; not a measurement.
{"series": "on hydroxylated monoclinic ZrO₂(-111), with 2.3 terminal OH, 2.3 bridging OH and 2.3 H₂O per nm²: MMe₃ binds at O–H and loses Me as CH₄", "what_changes": "the central atom M", "about": "These values are gathered from the members' own records, and the series may have further members that aren't given here. A pair of members is compared in the methods that have both. The methods disagree on it if two put it in opposite orders, each by more than any stated margin, and it's otherwise too close to tell if one is within that margin. Signs are counted likewise. A percentage is null where the mean size is within the margin. Agreement between methods doesn't show that they're right.", "quantities": [{"quantity": "the barrier from the lowest earlier minimum on the surface to the saddle, in eV", "methods_and_checks": ["Plane-wave PAW DFT on slabs in the DFT code, with no zero-point terms. A learned potential proposed the structures, r²SCAN+rVV10 converged them, and any other method is a single point on those. This sort of step missed our check against measurements. Against 4 measured apparent activation energies, of silanes with silica's OH and of water with Al–CH₃, with zero-point terms added, r²SCAN+rVV10 was off by 0.27 eV on average (31% of their mean size), and too low in 2. On the same structures the error was 0.26 eV (30%) in HSE06-D3(BJ), 0.28 eV (33%) in rev-vdW-DF2, 0.48 eV (56%) in RPBE. Of 5 differences over 0.3 eV between those cases, r²SCAN+rVV10 had the right sign in 3, and was off by 0.45 eV (55%) on average. One reference was measured in supercritical CO₂, and one is our slope through two measured rates. No barrier of a metal precursor, or on a nitride, was checked. As a rough test of energies, one molecule's ligand exchanges in r²SCAN+rVV10 released this share of a whole cycle's measured heat, which includes the film's condensation: 72% for Al₂O₃. RPBE has no dispersion term, so can put a state that dispersion binds, as it does a large adsorbed molecule, far too high. The methods' agreement is therefore also counted without it."], "members": [{"member": "Ga", "note": "Its own record lists a doubt.", "r²SCAN+rVV10": 0.74, "HSE06-D3(BJ)": 0.76, "rev-vdW-DF2": 0.65, "RPBE": 0.5, "ωB97M-V": 0.88}, {"member": "In", "note": "Its own record lists a doubt.", "r²SCAN+rVV10": 0.61, "HSE06-D3(BJ)": 0.7, "rev-vdW-DF2": 0.57, "RPBE": 0.53, "ωB97M-V": 0.77}], "agreement": {"margin": 0.03, "all methods but RPBE": {"on_each_member's_sign": {"agree": 2, "disagree": 0}, "on_each_pair's_order": {"agree": 1, "disagree": 0}}, "all methods": {"on_each_member's_sign": {"agree": 2, "disagree": 0}, "on_each_pair's_order": {"agree": 0, "disagree": 0, "too_close_to_tell": 1}}, "HSE06-D3(BJ) against r²SCAN+rVV10": {"on_each_member's_sign": {"agree": 2, "disagree": 0}, "on_each_pair's_order": {"agree": 1, "disagree": 0}, "mean_difference": 0.055, "mean_absolute_difference_as_percent_of_the_mean_size": 8.1, "mean_absolute_difference_in_changes_between_members_as_percent_of_their_mean_size": 53.8}, "rev-vdW-DF2 against r²SCAN+rVV10": {"on_each_member's_sign": {"agree": 2, "disagree": 0}, "on_each_pair's_order": {"agree": 1, "disagree": 0}, "mean_difference": -0.065, "mean_absolute_difference_as_percent_of_the_mean_size": 9.6, "mean_absolute_difference_in_changes_between_members_as_percent_of_their_mean_size": 38.5}, "ωB97M-V against r²SCAN+rVV10": {"on_each_member's_sign": {"agree": 2, "disagree": 0}, "on_each_pair's_order": {"agree": 1, "disagree": 0}, "mean_difference": 0.15, "mean_absolute_difference_as_percent_of_the_mean_size": 22.2, "mean_absolute_difference_in_changes_between_members_as_percent_of_their_mean_size": 15.4}, "RPBE against r²SCAN+rVV10": {"on_each_member's_sign": {"agree": 2, "disagree": 0}, "on_each_pair's_order": {"agree": 0, "disagree": 0, "too_close_to_tell": 1}, "mean_difference": -0.16, "mean_absolute_difference_as_percent_of_the_mean_size": 23.7, "mean_absolute_difference_in_changes_between_members_as_percent_of_their_mean_size": 123.1}}}, {"quantity": "the largest rise on the whole way from the reactants to the products, any desorption included, in eV", "methods_and_checks": ["Plane-wave PAW DFT on slabs in the DFT code, with no zero-point terms. A learned potential proposed the structures, r²SCAN+rVV10 converged them, and any other method is a single point on those. This sort of step missed our check against measurements. Against 4 measured apparent activation energies, of silanes with silica's OH and of water with Al–CH₃, with zero-point terms added, r²SCAN+rVV10 was off by 0.27 eV on average (31% of their mean size), and too low in 2. On the same structures the error was 0.26 eV (30%) in HSE06-D3(BJ), 0.28 eV (33%) in rev-vdW-DF2, 0.48 eV (56%) in RPBE. Of 5 differences over 0.3 eV between those cases, r²SCAN+rVV10 had the right sign in 3, and was off by 0.45 eV (55%) on average. One reference was measured in supercritical CO₂, and one is our slope through two measured rates. No barrier of a metal precursor, or on a nitride, was checked. As a rough test of energies, one molecule's ligand exchanges in r²SCAN+rVV10 released this share of a whole cycle's measured heat, which includes the film's condensation: 72% for Al₂O₃. RPBE has no dispersion term, so can put a state that dispersion binds, as it does a large adsorbed molecule, far too high. The methods' agreement is therefore also counted without it."], "members": [{"member": "Ga", "note": "Its own record lists a doubt.", "r²SCAN+rVV10": 0.74, "HSE06-D3(BJ)": 0.76, "rev-vdW-DF2": 0.65, "RPBE": 0.77, "ωB97M-V": 0.88}, {"member": "In", "note": "Its own record lists a doubt.", "r²SCAN+rVV10": 0.61, "HSE06-D3(BJ)": 0.7, "rev-vdW-DF2": 0.57, "RPBE": 0.82, "ωB97M-V": 0.77}], "agreement": {"margin": 0.03, "all methods but RPBE": {"on_each_member's_sign": {"agree": 2, "disagree": 0}, "on_each_pair's_order": {"agree": 1, "disagree": 0}}, "all methods": {"on_each_member's_sign": {"agree": 2, "disagree": 0}, "on_each_pair's_order": {"agree": 0, "disagree": 1}}, "HSE06-D3(BJ) against r²SCAN+rVV10": {"on_each_member's_sign": {"agree": 2, "disagree": 0}, "on_each_pair's_order": {"agree": 1, "disagree": 0}, "mean_difference": 0.055, "mean_absolute_difference_as_percent_of_the_mean_size": 8.1, "mean_absolute_difference_in_changes_between_members_as_percent_of_their_mean_size": 53.8}, "rev-vdW-DF2 against r²SCAN+rVV10": {"on_each_member's_sign": {"agree": 2, "disagree": 0}, "on_each_pair's_order": {"agree": 1, "disagree": 0}, "mean_difference": -0.065, "mean_absolute_difference_as_percent_of_the_mean_size": 9.6, "mean_absolute_difference_in_changes_between_members_as_percent_of_their_mean_size": 38.5}, "ωB97M-V against r²SCAN+rVV10": {"on_each_member's_sign": {"agree": 2, "disagree": 0}, "on_each_pair's_order": {"agree": 1, "disagree": 0}, "mean_difference": 0.15, "mean_absolute_difference_as_percent_of_the_mean_size": 22.2, "mean_absolute_difference_in_changes_between_members_as_percent_of_their_mean_size": 15.4}, "RPBE against r²SCAN+rVV10": {"on_each_member's_sign": {"agree": 2, "disagree": 0}, "on_each_pair's_order": {"agree": 0, "disagree": 1}, "mean_difference": 0.12, "mean_absolute_difference_as_percent_of_the_mean_size": 17.8, "mean_absolute_difference_in_changes_between_members_as_percent_of_their_mean_size": 138.5}}}, {"quantity": "the saddle's energy from the gas, in eV", "methods_and_checks": ["Plane-wave PAW DFT on slabs in the DFT code, with no zero-point terms. A learned potential proposed the structures, r²SCAN+rVV10 converged them, and any other method is a single point on those. This sort of step missed our check against measurements. Against 4 measured apparent activation energies, of silanes with silica's OH and of water with Al–CH₃, with zero-point terms added, r²SCAN+rVV10 was off by 0.27 eV on average (31% of their mean size), and too low in 2. On the same structures the error was 0.26 eV (30%) in HSE06-D3(BJ), 0.28 eV (33%) in rev-vdW-DF2, 0.48 eV (56%) in RPBE. Of 5 differences over 0.3 eV between those cases, r²SCAN+rVV10 had the right sign in 3, and was off by 0.45 eV (55%) on average. One reference was measured in supercritical CO₂, and one is our slope through two measured rates. No barrier of a metal precursor, or on a nitride, was checked. As a rough test of energies, one molecule's ligand exchanges in r²SCAN+rVV10 released this share of a whole cycle's measured heat, which includes the film's condensation: 72% for Al₂O₃. RPBE has no dispersion term, so can put a state that dispersion binds, as it does a large adsorbed molecule, far too high. The methods' agreement is therefore also counted without it."], "members": [{"member": "Ga", "note": "Its own record lists a doubt.", "r²SCAN+rVV10": -0.38, "HSE06-D3(BJ)": -0.39, "rev-vdW-DF2": -0.16, "RPBE": 0.77, "ωB97M-V": -0.22}, {"member": "In", "note": "Its own record lists a doubt.", "r²SCAN+rVV10": -0.54, "HSE06-D3(BJ)": -0.47, "rev-vdW-DF2": -0.24, "RPBE": 0.82, "ωB97M-V": -0.35}], "agreement": {"margin": 0.03, "all methods but RPBE": {"on_each_member's_sign": {"agree": 2, "disagree": 0}, "on_each_pair's_order": {"agree": 1, "disagree": 0}}, "all methods": {"on_each_member's_sign": {"agree": 0, "disagree": 2}, "on_each_pair's_order": {"agree": 0, "disagree": 1}}, "HSE06-D3(BJ) against r²SCAN+rVV10": {"on_each_member's_sign": {"agree": 2, "disagree": 0}, "on_each_pair's_order": {"agree": 1, "disagree": 0}, "mean_difference": 0.03, "mean_absolute_difference_as_percent_of_the_mean_size": 8.7, "mean_absolute_difference_in_changes_between_members_as_percent_of_their_mean_size": 50.0}, "rev-vdW-DF2 against r²SCAN+rVV10": {"on_each_member's_sign": {"agree": 2, "disagree": 0}, "on_each_pair's_order": {"agree": 1, "disagree": 0}, "mean_difference": 0.26, "mean_absolute_difference_as_percent_of_the_mean_size": 56.5, "mean_absolute_difference_in_changes_between_members_as_percent_of_their_mean_size": 50.0}, "ωB97M-V against r²SCAN+rVV10": {"on_each_member's_sign": {"agree": 2, "disagree": 0}, "on_each_pair's_order": {"agree": 1, "disagree": 0}, "mean_difference": 0.175, "mean_absolute_difference_as_percent_of_the_mean_size": 38.0, "mean_absolute_difference_in_changes_between_members_as_percent_of_their_mean_size": 18.8}, "RPBE against r²SCAN+rVV10": {"on_each_member's_sign": {"agree": 0, "disagree": 2}, "on_each_pair's_order": {"agree": 0, "disagree": 1}, "mean_difference": 1.25, "mean_absolute_difference_as_percent_of_the_mean_size": 272.8, "mean_absolute_difference_in_changes_between_members_as_percent_of_their_mean_size": 131.2}}}, {"quantity": "the adsorption energy, in eV", "methods_and_checks": ["Plane-wave PAW DFT on slabs in the DFT code, with no zero-point terms. A learned potential proposed the structures, r²SCAN+rVV10 converged them, and any other method is a single point on those. This sort of step missed our check against measurements. Against 4 measured apparent activation energies, of silanes with silica's OH and of water with Al–CH₃, with zero-point terms added, r²SCAN+rVV10 was off by 0.27 eV on average (31% of their mean size), and too low in 2. On the same structures the error was 0.26 eV (30%) in HSE06-D3(BJ), 0.28 eV (33%) in rev-vdW-DF2, 0.48 eV (56%) in RPBE. Of 5 differences over 0.3 eV between those cases, r²SCAN+rVV10 had the right sign in 3, and was off by 0.45 eV (55%) on average. One reference was measured in supercritical CO₂, and one is our slope through two measured rates. No barrier of a metal precursor, or on a nitride, was checked. As a rough test of energies, one molecule's ligand exchanges in r²SCAN+rVV10 released this share of a whole cycle's measured heat, which includes the film's condensation: 72% for Al₂O₃. RPBE has no dispersion term, so can put a state that dispersion binds, as it does a large adsorbed molecule, far too high. The methods' agreement is therefore also counted without it."], "members": [{"member": "Ga", "note": "Its own record lists a doubt. In its adsorbed state a bond of the surface's own has already changed.", "r²SCAN+rVV10": -1.13, "HSE06-D3(BJ)": -1.15, "rev-vdW-DF2": -0.82, "RPBE": 0.27, "ωB97M-V": -1.1}, {"member": "In", "note": "Its own record lists a doubt. In its adsorbed state a bond of the surface's own has already changed.", "r²SCAN+rVV10": -1.15, "HSE06-D3(BJ)": -1.17, "rev-vdW-DF2": -0.82, "RPBE": 0.3, "ωB97M-V": -1.12}], "agreement": {"margin": 0.03, "all methods but RPBE": {"on_each_member's_sign": {"agree": 2, "disagree": 0}, "on_each_pair's_order": {"agree": 0, "disagree": 0, "too_close_to_tell": 1}}, "all methods": {"on_each_member's_sign": {"agree": 0, "disagree": 2}, "on_each_pair's_order": {"agree": 0, "disagree": 0, "too_close_to_tell": 1}}, "HSE06-D3(BJ) against r²SCAN+rVV10": {"on_each_member's_sign": {"agree": 2, "disagree": 0}, "on_each_pair's_order": {"agree": 0, "disagree": 0, "too_close_to_tell": 1}, "mean_difference": -0.02, "mean_absolute_difference_as_percent_of_the_mean_size": 1.8, "mean_absolute_difference_in_changes_between_members_as_percent_of_their_mean_size": null}, "rev-vdW-DF2 against r²SCAN+rVV10": {"on_each_member's_sign": {"agree": 2, "disagree": 0}, "on_each_pair's_order": {"agree": 0, "disagree": 0, "too_close_to_tell": 1}, "mean_difference": 0.32, "mean_absolute_difference_as_percent_of_the_mean_size": 28.1, "mean_absolute_difference_in_changes_between_members_as_percent_of_their_mean_size": null}, "ωB97M-V against r²SCAN+rVV10": {"on_each_member's_sign": {"agree": 2, "disagree": 0}, "on_each_pair's_order": {"agree": 0, "disagree": 0, "too_close_to_tell": 1}, "mean_difference": 0.03, "mean_absolute_difference_as_percent_of_the_mean_size": 2.6, "mean_absolute_difference_in_changes_between_members_as_percent_of_their_mean_size": null}, "RPBE against r²SCAN+rVV10": {"on_each_member's_sign": {"agree": 0, "disagree": 2}, "on_each_pair's_order": {"agree": 0, "disagree": 0, "too_close_to_tell": 1}, "mean_difference": 1.42, "mean_absolute_difference_as_percent_of_the_mean_size": 125.0, "mean_absolute_difference_in_changes_between_members_as_percent_of_their_mean_size": null}}}, {"quantity": "the reaction energy, in eV", "methods_and_checks": ["Plane-wave PAW DFT on slabs in the DFT code, with no zero-point terms. A learned potential proposed the structures, r²SCAN+rVV10 converged them, and any other method is a single point on those. This sort of step missed our check against measurements. Against 4 measured apparent activation energies, of silanes with silica's OH and of water with Al–CH₃, with zero-point terms added, r²SCAN+rVV10 was off by 0.27 eV on average (31% of their mean size), and too low in 2. On the same structures the error was 0.26 eV (30%) in HSE06-D3(BJ), 0.28 eV (33%) in rev-vdW-DF2, 0.48 eV (56%) in RPBE. Of 5 differences over 0.3 eV between those cases, r²SCAN+rVV10 had the right sign in 3, and was off by 0.45 eV (55%) on average. One reference was measured in supercritical CO₂, and one is our slope through two measured rates. No barrier of a metal precursor, or on a nitride, was checked. As a rough test of energies, one molecule's ligand exchanges in r²SCAN+rVV10 released this share of a whole cycle's measured heat, which includes the film's condensation: 72% for Al₂O₃. RPBE has no dispersion term, so can put a state that dispersion binds, as it does a large adsorbed molecule, far too high. The methods' agreement is therefore also counted without it."], "members": [{"member": "Ga", "note": "Its own record lists a doubt.", "r²SCAN+rVV10": -2.05, "HSE06-D3(BJ)": -2.09, "rev-vdW-DF2": -1.82, "RPBE": -1.32, "ωB97M-V": -2.05}, {"member": "In", "note": "Its own record lists a doubt.", "r²SCAN+rVV10": -2.26, "HSE06-D3(BJ)": -2.23, "rev-vdW-DF2": -1.98, "RPBE": -1.35, "ωB97M-V": -2.23}], "agreement": {"margin": 0.03, "all methods but RPBE": {"on_each_member's_sign": {"agree": 2, "disagree": 0}, "on_each_pair's_order": {"agree": 1, "disagree": 0}}, "all methods": {"on_each_member's_sign": {"agree": 2, "disagree": 0}, "on_each_pair's_order": {"agree": 0, "disagree": 0, "too_close_to_tell": 1}}, "HSE06-D3(BJ) against r²SCAN+rVV10": {"on_each_member's_sign": {"agree": 2, "disagree": 0}, "on_each_pair's_order": {"agree": 1, "disagree": 0}, "mean_difference": -0.005, "mean_absolute_difference_as_percent_of_the_mean_size": 1.6, "mean_absolute_difference_in_changes_between_members_as_percent_of_their_mean_size": 33.3}, "rev-vdW-DF2 against r²SCAN+rVV10": {"on_each_member's_sign": {"agree": 2, "disagree": 0}, "on_each_pair's_order": {"agree": 1, "disagree": 0}, "mean_difference": 0.255, "mean_absolute_difference_as_percent_of_the_mean_size": 11.8, "mean_absolute_difference_in_changes_between_members_as_percent_of_their_mean_size": 23.8}, "ωB97M-V against r²SCAN+rVV10": {"on_each_member's_sign": {"agree": 2, "disagree": 0}, "on_each_pair's_order": {"agree": 1, "disagree": 0}, "mean_difference": 0.015, "mean_absolute_difference_as_percent_of_the_mean_size": 0.7, "mean_absolute_difference_in_changes_between_members_as_percent_of_their_mean_size": 14.3}, "RPBE against r²SCAN+rVV10": {"on_each_member's_sign": {"agree": 2, "disagree": 0}, "on_each_pair's_order": {"agree": 0, "disagree": 0, "too_close_to_tell": 1}, "mean_difference": 0.82, "mean_absolute_difference_as_percent_of_the_mean_size": 38.1, "mean_absolute_difference_in_changes_between_members_as_percent_of_their_mean_size": 85.7}}}]}